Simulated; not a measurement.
{"formula": "TaNb14Ga", "space_group": "P4/mmm", "property": "electric field gradients and quadrupole couplings", "method": {"name": "r²SCAN", "program": "dft", "known_error": "In our tests on 74 crystals, 83 quadrupole couplings of various elements lay typically 10% from the measured ones, and within 25% four times in five, though small ones can be far off."}, "notes": ["The gradients are for atoms at rest. Vzz is the tensor's principal value of largest size. A coupling is the size of eQVzz/h, for the isotope's tabulated quadrupole moment Q (Stone, IAEA, INDC(NDS)-0833, 2021). A site's number counts its element's sites in the structure's order.", "Spin–orbit coupling is left out, which can move the gradients at and beside Ta. In our tests it moved some heavy elements' by next to nothing, and Bi's in Bi₂Se₃ by over half."], "caution": "Some of these results are doubtful; see the notes after them.", "values": {"sites": {"Ta": {"Vzz_1e21_V_per_m2": null}, "Nb1": {"Vzz_1e21_V_per_m2": null}, "Nb2": {"Vzz_1e21_V_per_m2": 9.2, "asymmetry": 0.0, "isotope": "93Nb", "quadrupole_coupling_size_MHz": 71.2, "highest_NQR_line_MHz": 11.9}, "Nb3": {"Vzz_1e21_V_per_m2": null}, "Nb4": {"Vzz_1e21_V_per_m2": 9.51, "asymmetry": 0.1, "isotope": "93Nb", "quadrupole_coupling_size_MHz": 73.6, "highest_NQR_line_MHz": 12.3}, "Nb5": {"Vzz_1e21_V_per_m2": 2.81, "asymmetry": 0.28, "isotope": "93Nb", "quadrupole_coupling_size_MHz": 21.8, "highest_NQR_line_MHz": 3.61}, "Ga": {"Vzz_1e21_V_per_m2": -0.24, "asymmetry": 0.0, "Vzz_axis": "along c", "isotope": "69Ga", "quadrupole_coupling_size_MHz": 1.01, "highest_NQR_line_MHz": 0.503}}}, "structure": {"cell": {"a": 6.589, "c": 6.59}, "sites": [["Ta", "1a", 0, 0, 0], ["Nb", "1b", 0, 0, 0.5], ["Nb", "1d", 0.5, 0.5, 0.5], ["Nb", "2e", 0, 0.5, 0.5], ["Nb", "2f", 0, 0.5, 0], ["Nb", "8r", 0.2482, 0.2482, 0.2525], ["Ga", "1c", 0.5, 0.5, 0]], "relaxed_in": "r²SCAN", "starting_structure": "a calculated one from the Alexandria database"}, "ground_state": {"method": "r²SCAN", "program": "dft", "energy_above_hull_meV_per_atom": 31, "magnetic_order": "none"}, "notes_on_the_results": {"notes": ["In 10²¹ V/m², Vzz comes out as +0.98 (asymmetry 0.00) at Ta, −0.51 (asymmetry 0.00) at Nb1 and −0.51 (asymmetry 0.28) at Nb3. That isn't given as a value, since it changes much with the k-points.", "At Ga, a coarser mesh of k-points changes the gradient by 9%.", "By Löwdin's projections, Ga's p orbital along the axis of Vzz holds 0.85 electrons, and the two across it 0.85 each on average. These counts move charge from anions to cations, so they compare only between sites with like neighbours, and to about 0.03 electron. In our tests an imbalance of under 0.2 electron followed the gradient poorly.", "At Nb2, Nb4 and Nb5, a coarser mesh of k-points may change the gradient by up to a quarter, or by 0.04 × 10²¹ V/m² where it is small."]}, "run_times": {"this_property": ["r²SCAN single point with electric field gradients (16 atoms, 640 k-points): 12 s on 16 vCPUs (AMD EPYC).", "r²SCAN single point with electric field gradients (16 atoms, 320 k-points): 49 s on 4 vCPUs (Intel Xeon).", "r²SCAN single point (16 atoms, 686 k-points): 25 s on 16 vCPUs (AMD EPYC).", "Together these used 13 vCPU-minutes."]}}